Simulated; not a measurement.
{"material": "amorphous Ta₇₁Si₂₄Ga₅ oxide", "nominal_atomic_percent": {"Ga": 1.5, "O": 69.97, "Si": 7.21, "Ta": 21.32}, "how_its_cells_were_made": "The learned potential PET-MAD-S 1.6 cooled 6 melts of about 101 atoms (starting temperature 4200 to 4500 K) at 93 to 98 K/ps, with its pressure corrected to DFT's, to 45% of their starting temperature, and then to 300 K in a few ps. VASP, in r²SCAN+rVV10 without spin, then relaxed each glass's atoms and volume at 0 K. Springs kept the hot anions from pairing. So fast a quench leaves more disorder than a real glass has, and the composition may really crystallise or unmix.", "cell": "Number 5 of 6. One cell's values scatter about the glass's.", "atoms_in_the_cell": {"Ga": 2, "O": 72, "Si": 7, "Ta": 22}, "structure": {"method": "A learned potential's quench, last relaxed in r²SCAN+rVV10 by our DFT code.", "cubic_cell_side_angstrom": 11.434, "positions_angstrom": {"Ga": [[3.4, 8.11, 3.17], [10.59, 1.71, 2.05]], "O": [[10.79, 3.34, 2.88], [2.8, 8.61, 10.33], [4.45, 3.73, 4.03], [11.43, 2.2, 7.16], [5.2, 4.26, 6.68], [3.57, 4.71, 0.51], [5.99, 2.83, 8.99], [9.85, 8.69, 0.51], [2.29, 2.47, 0.38], [6.31, 3.95, 0.21], [6.9, 5.24, 4.52], [9.31, 1.68, 8.38], [10.38, 4.55, 8.39], [1.88, 0.34, 6.95], [7.01, 11.04, 3.05], [7.16, 1.0, 11.05], [2.3, 11.28, 0.44], [9.61, 10.93, 10.03], [7.85, 7.74, 5.19], [8.47, 4.23, 1.93], [0.16, 9.1, 9.27], [1.9, 4.07, 2.52], [10.03, 1.64, 0.28], [0.92, 1.18, 2.42], [3.9, 11.24, 2.58], [8.36, 8.41, 9.86], [4.68, 8.15, 7.32], [2.6, 6.61, 7.99], [8.72, 10.7, 5.12], [7.97, 3.97, 7.39], [2.69, 8.82, 1.63], [4.56, 7.32, 0.29], [5.13, 8.83, 3.04], [5.26, 5.32, 9.58], [9.7, 8.02, 7.54], [10.69, 4.07, 5.52], [10.68, 8.18, 5.05], [4.24, 10.59, 5.88], [4.68, 9.94, 0.34], [9.31, 9.64, 2.9], [0.26, 10.11, 1.83], [4.32, 1.71, 5.83], [4.78, 0.42, 8.14], [9.36, 0.85, 3.03], [9.65, 5.99, 3.94], [0.85, 3.31, 9.45], [7.22, 6.28, 11.2], [3.58, 6.34, 3.04], [1.99, 8.87, 7.19], [2.88, 3.16, 7.58], [0.93, 4.7, 0.19], [6.9, 6.4, 7.74], [1.83, 3.05, 5.01], [4.34, 1.19, 10.81], [6.58, 0.48, 6.18], [8.16, 7.2, 2.05], [7.03, 9.42, 0.89], [11.13, 7.7, 2.55], [8.91, 1.9, 5.94], [0.74, 6.0, 4.24], [7.37, 0.33, 8.69], [8.51, 3.26, 10.25], [9.65, 10.47, 7.37], [0.63, 6.57, 9.61], [9.78, 5.46, 11.03], [6.01, 5.63, 2.19], [5.11, 6.97, 5.25], [2.03, 0.9, 9.6], [7.35, 9.3, 7.08], [2.75, 8.37, 4.89], [1.72, 10.66, 4.23], [3.16, 5.42, 5.66]], "Si": [[10.93, 6.99, 3.97], [5.02, 0.45, 6.53], [3.68, 8.68, 0.29], [8.59, 10.99, 3.47], [2.74, 1.13, 11.03], [10.5, 9.06, 1.95], [2.17, 3.98, 0.93]], "Ta": [[8.32, 0.48, 6.96], [1.7, 8.0, 8.97], [1.52, 2.08, 8.2], [9.76, 9.35, 9.02], [8.88, 1.26, 10.27], [8.01, 5.66, 3.1], [9.85, 3.32, 6.98], [8.04, 8.07, 0.31], [9.15, 8.88, 5.97], [5.02, 5.48, 3.82], [11.31, 4.93, 10.02], [6.34, 4.52, 8.04], [0.61, 4.08, 3.98], [5.81, 1.14, 9.61], [3.34, 7.19, 6.32], [8.13, 4.52, 0.09], [3.55, 3.43, 5.75], [2.38, 10.35, 5.94], [5.19, 5.5, 0.01], [1.85, 11.06, 2.27], [5.49, 10.33, 2.09], [6.42, 7.76, 6.61]]}}, "density": {"method": "The volume that VASP's r²SCAN+rVV10 gave after the learned potential's quench.", "known_error": "It was 4% from the measured density (root mean square) in 45 oxide glasses and dense films.", "g_per_cm3": 6.07}, "thermal_conductivity": {"method": "Calculated by the harmonic theory of Allen and Feldman, in r²SCAN+rVV10 without spin, by our plane-wave PAW DFT code. That relaxed the cell's atoms again at its volume, to 0.003 eV/Å, and found its force constants by perturbation theory, at 500 eV and Γ. They were interpolated to 4×4×4 wavevectors, with the long-ranged forces of the Born charges. A mode's diffusivity sums its couplings to the others by the heat flux, and we gave that sum's delta function a Gaussian's standard deviation of 1.1 meV, which is four spacings of the lower half of the modes. The modes have Bose–Einstein statistics, and the structure is frozen at every temperature. Anharmonicity, the long free paths of sound waves, any electrons' heat and a film's interfaces are left out.", "known_error": "It usually reads low, and it failed its check on films. For about 55 bulk oxide glasses at room temperature, it gave a median 0.8 of the measured value, and 0.65 to 1.1 for eight in ten. About a quarter of those were measured as diffusivities, which we multiplied by our own heat capacities. For 19 oxide and nitride films the median was 0.8 too, but that range was 0.5 to 1.6, and it predicted the changes between one laboratory's films no better than assuming none. In–Zn and In–Ga–Zn oxides read 0.45 to 0.75, and no oxide of Hf or Zr could be checked. Other temperatures are nearly unchecked, and the cold values can be much lower still, as Si₃N₄'s was at 100 K.", "cautions": ["Some of these results are doubtful; see the notes after them."], "at_300_k_w_per_m_k": 0.574, "along_x_y_and_z_at_300_k_w_per_m_k": [0.637, 0.519, 0.566], "by_temperature_w_per_m_k": {"100 K": 0.324, "150 K": 0.421, "200 K": 0.488, "250 K": 0.536, "300 K": 0.574, "400 K": 0.626, "500 K": 0.657, "600 K": 0.678}, "notes_on_the_results": {"cautions": ["In this cell, some interpolated modes away from Γ are imaginary, and are left out."]}}, "dielectric_response": {"method": "Perturbation theory in r²SCAN+rVV10 by our DFT code, on a shifted 2×2×2 mesh, with the ions' part from the harmonic modes at Γ. One soft mode can dominate that part in a cell.", "known_error": "These weren't themselves checked against measurements. In 356 oxide cells both constants were a median 2% above those of a method in VASP, whose static constant erred by about 25% against measured oxides. That one was 1.6 to 1.8 times too high for five of nine films with much La or Zr, and only 0.4 to 0.6 of the four highest measured constants, those of Nb₂O₅, SrTa₂O₆, LaLuO₃ and a bismuth borate.", "electronic_dielectric_constant": 3.55, "static_dielectric_constant": 11.5, "mean_born_charges_e": {"Ga": 3.27, "O": -2.2, "Si": 3.97, "Ta": 5.65}}, "run_times": ["r²SCAN+rVV10 relaxation, perturbation theory with a field and Allen–Feldman sums in our DFT code (103 atoms): 606 s on 16 vCPUs (AMD EPYC)."]}